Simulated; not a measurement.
{"formula": "Pd15PtBi4", "space_group": "P4/mmm", "property": "orbital make-up of the electronic states", "method": {"name": "r²SCAN, with Löwdin's projections of the states", "program": "our DFT code", "known_error": "In our tests on 61 crystals, our DFT code and VASP agreed within 0.05 eV on a centre and 1 point on a share nine times in ten, but another choice of orbitals often changes a share by 10 to 60% of itself, and typically moves a centre by 0.1 eV, or by 0.3 for an early metal's d and 0.7 for a metal's p."}, "notes": ["Our DFT code projects the states on free atoms' orbitals, made orthogonal by Löwdin's method, and our own script averages over energy, so counts and shares are approximate.", "A shell's centre is the mean energy of the middle 80% of its filled states, over all its element's atoms, and its marks are the means around their 10% and 90% points. Its count includes its share of the bonds, so a formally empty shell has one too.", "Energies are from the Fermi level, and states are counted down to −12 eV, or −17 for Bi 6s and Bi 6p. A shell may have gaps between its marks, so its centre is a mean and needn't be a level. Weight in a distant band can pull a mark far out, and the centre too.", "Densities of states are of both spins, and are converged to about 5%, except beside narrow peaks and in dips. Those at the Fermi level are averaged over about 0.1 eV, so beside a steep edge they take in its tail.", "The rest of the states lies in shells that aren't named, such as most elements' outer s, or in no orbital, as between the atoms. Most metals' empty p shells aren't projected on, so their neighbours' counts and shares take in part of that weight.", "These states are calculated without spin–orbit coupling, which would split Bi 6p and Pt 5d."], "structure": {"cell": {"a": 4.064, "c": 20.318}, "sites": [["Pd", "1a", 0, 0, 0], ["Pd", "2e", 0, 0.5, 0.5], ["Pd", "2g", 0, 0, 0.2002], ["Pd", "2g", 0, 0, 0.4004], ["Pd", "4i", 0, 0.5, 0.0938], ["Pd", "4i", 0, 0.5, 0.2979], ["Pt", "1c", 0.5, 0.5, 0], ["Bi", "2h", 0.5, 0.5, 0.187], ["Bi", "2h", 0.5, 0.5, 0.3961]], "relaxed_in": "r²SCAN", "starting_structure": "a calculated one from the Alexandria database"}, "values": {"filled_shells": {"Pd 4d": {"electrons_per_atom": 9.3, "centre_eV": -2.76, "lower_mark_eV": -4.7, "upper_mark_eV": -1.0}, "Pt 5d": {"electrons_per_atom": 9.1, "centre_eV": -2.36, "lower_mark_eV": -4.6, "upper_mark_eV": -0.3}, "Bi 6s": {"electrons_per_atom": 1.7, "centre_eV": -11.46, "lower_mark_eV": -12.7, "upper_mark_eV": -3.0}, "Bi 6p": {"electrons_per_atom": 2.9, "centre_eV": -4.65, "lower_mark_eV": -6.2, "upper_mark_eV": -1.4}}, "states_at_the_fermi_level_per_eV_per_atom": 0.37, "mean_states_per_eV_per_atom_in_ranges_from_the_fermi_level": {"−1.5 to 0 eV": 1.02, "−0.3 to 0 eV": 0.63, "0 to 0.3 eV": 0.5, "0 to 1.5 eV": 0.44}, "shares_at_the_fermi_level_percent": {"Pd 4d": 57, "Bi 6p": 19, "Pt 5d": 12, "Bi 6s": 2, "the rest": 10}, "states_at_the_fermi_level_per_eV_per_atom_of_its_element": {"Pd 4d": 0.29, "Pt 5d": 0.9, "Bi 6s": 0.032, "Bi 6p": 0.35}}, "ground_state": {"method": "r²SCAN", "program": "our DFT code", "energy_above_hull_meV_per_atom": 15, "magnetic_order": "none"}, "notes_on_the_results": {"notes": ["Within 1.5 eV of the Fermi level the density of states, per eV and atom and averaged over about 0.1 eV, is highest (1.94) at the lower end of that range. Within 1.5 eV of the Fermi level it is lowest (0.31) at the upper end of that range.", "The remaining notes are on the crystal's structure and ground state.", "Spin–orbit coupling takes the ground state's density of states at the Fermi level from 0.37 to 0.47 per eV per atom."]}, "run_times": {"this_property": ["Our DFT code, r²SCAN single point with density of states (20 atoms, 243 k-points, 1,024-point k-mesh for the density of states): 1.8 min on 16 vCPUs (Intel Xeon)."]}}